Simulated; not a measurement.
{"formula": "BaCa4Se5", "space_group": "C2/m", "property": "relaxed structure and formation energy", "method": {"name": "r²SCAN+rVV10", "program": "dft", "known_error": "On compounds with a large volume per atom in our tests, it missed measured formation enthalpies by 0.06 eV per atom and volumes by 1.7% on average. Its competing phases and elements may have used any of our builds. Put on one zero, their energies agreed within 0.13 meV per atom in nine of ten, but about one magnetic run in fifty ended in another state."}, "notes": ["A learned potential took the relaxation's first steps, and DFT finished it. No distortion of lower symmetry was looked for, except any that an order of spins or orbitals brings, so the crystal may be unstable against one.", "The hull is built from a list of measured and predicted phases of these elements, in the same method. Most of those were relaxed by a learned potential and then loosely by DFT, which in a few left the potential's cell as it was.", "A label such as Ca1 counts that element's sites, in the structure's order.", "The formation energy is relative to bcc Ba, fcc Ca and trigonal Se.", "Our list of phases has no other structure of this formula, so none was compared.", "The gap in r²SCAN+rVV10 is typically 20 to 30% too narrow, by our tests."], "structure": {"cell": {"a": 14.204, "b": 4.271, "c": 10.528, "beta": 119.5}, "sites": [["Ba", "2a", 0, 0, 0], ["Ca", "4i", 0.2003, 0, 0.7922], ["Ca", "4i", 0.4026, 0, 0.5984], ["Se", "2c", 0, 0, 0.5], ["Se", "4i", 0.2058, 0, 0.3143], ["Se", "4i", 0.3904, 0, 0.1106]], "relaxed_in": "r²SCAN+rVV10", "before_relaxation": {"source": "a calculated one from the Alexandria database", "space_group": "C2/m", "cell": {"a": 14.342, "b": 4.317, "c": 10.632, "beta": 119.44}, "sites": [["Ba", "2a", 0, 0, 0], ["Ca", "4i", 0.1999, 0, 0.7917], ["Ca", "4i", 0.4023, 0, 0.5979], ["Se", "2c", 0, 0, 0.5], ["Se", "4i", 0.2061, 0, 0.3146], ["Se", "4i", 0.3904, 0, 0.1111]]}}, "values": {"formation_energy_eV_per_atom": -2.311, "energy_above_hull_meV_per_atom": 38, "cohesive_energy_eV_per_atom": 4.77, "band_gap_eV": 2.34, "gap_is_direct": false, "least_direct_gap_eV": 2.88, "density_g_per_cm3": 4.14, "volume_Å3_per_atom": 27.8, "magnetic_order": "none", "dimensions_of_bonding": 3, "is_polar": false, "nearest_neighbours_Å": {"Ca–Se": 2.92, "Ba–Se": 3.16}, "neighbours": {"Ba": "6 Se (2 at 3.16 and 4 at 3.18 Å) [BaSe₆ octahedron, angles 84 to 96°]", "Ca1": "6 Se at 2.93 to 3.10 Å [CaSe₆ octahedron, angles 85 to 95°]", "Ca2": "6 Se (1 at 2.92, 2 at 2.99 and 3 at 3.03 Å) [CaSe₆ octahedron, angles 86 to 95°]", "Se1": "6 Ca at 2.99 Å", "Se2": "5 Ca (1 at 2.92, 2 at 3.01 and 2 at 3.03 Å) and 1 Ba at 3.16 Å", "Se3": "4 Ca (2 at 2.93, 1 at 3.03 and 1 at 3.10 Å) and 2 Ba at 3.18 Å"}, "lowest_mixture_of_other_formulas": [{"formula": "CaSe", "space_group": "Fm-3m", "share_of_atoms": 0.8, "formation_energy_eV_per_atom": -2.337, "structure_is_from": "the Materials Project"}, {"formula": "BaSe", "space_group": "Fm-3m", "share_of_atoms": 0.2, "formation_energy_eV_per_atom": -2.395, "structure_is_from": "the Materials Project"}], "energy_above_that_mixture_meV_per_atom": 38}, "notes_on_the_results": {"notes": ["Through its 6 Se, Ba shares edges with 2 Ba and 10 Ca, and corners with 6 Ca. Through its 6 Se, Ca1 shares edges with 3 Ba and 9 Ca, and corners with 2 Ba and 4 Ca (Ca–Se–Ca 172 to 180°). Through its 6 Se, Ca2 shares edges with 2 Ba and 10 Ca, and corners with 1 Ba and 5 Ca (Ca–Se–Ca 172 to 180°).", "No moments survive from a start with parallel spins.", "The band gap is indirect, from Γ to the zone-boundary point k = (1, 0, 0). The least direct gap lies at a point near k = (0.7, 0, −0.1). Here k is in the reciprocal axes of the conventional cell."]}, "run_times": {"relaxation_and_ground_state": ["The learned potential PET-MAD, first guess at the structure, which DFT may not use (10 atoms): 13 s on 4 vCPUs (Intel Xeon).", "r²SCAN+rVV10 single point (10 atoms, 36 k-points, spin-polarised): 20 s on 4 vCPUs (AMD EPYC).", "r²SCAN+rVV10 single point (10 atoms, 144 k-points): 9 s on 16 vCPUs (AMD EPYC).", "r²SCAN+rVV10 relaxation (10 atoms, 36 k-points, 4 steps): 7 s on 16 vCPUs (AMD EPYC).", "r²SCAN+rVV10 single point with band energies, 2 runs (10 atoms, 36 k-points): 9 s (bands at 55 k-points) and 13 s (bands at 86 k-points) on 16 vCPUs (AMD EPYC).", "Together these used 12 vCPU-minutes."]}}